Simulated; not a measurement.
{"material": "amorphous SiO₂/largely crystalline HfO₂ with an oxide layer of 50% Ba and 50% La, at 3.6×10¹⁴ cations/cm²", "family": "thinner and thicker dipole layers between amorphous silica and largely crystalline hafnia", "design": {"dopant": "La", "codopant": "Ba", "share": 50, "cations": 4}, "added_cations_1e14_per_cm2": {"Ba": 1.81, "La": 1.81}, "method": "Learned potentials made this structure. NEP89 quenched the two films, and PET-MAD relaxed them, and then, with every mass set to 25 u, melted the middle of the stack at 5000 K, held it at 3200 K for 4.5 ps, cooled it to 1400 K in 9 ps and then to 100 K, and relaxed it. r²SCAN at 500 eV (PAW, Γ point, dipole correction) then relaxed it for up to 12 steps, towards 0.12 eV/Å. Atoms tagged 0 stayed where the potentials put them, and those tagged 2 moved as one body. The undoped stacks' and crystalline oxides' values were calculated beforehand in the DFT code, with the same PAW files. A threshold shift is the vacuum step of a blank, which is the same stack with a layer of HfO₂, less this stack's. The blank's layer has as many cations as this one. What HSE06 adds to the blank is taken from a blank with eight. No cell was tested for whether bonds still join the silica to the hafnia.", "check_against_measurements": "At this dose the method failed its check. With La, Al and Y, mean shifts from the blank were 0.165 V off, where predicting no shift gives 0.166, though the three came out in the measured order. From the stack with no layer, which wasn't the check's zero, they were 0.05 V off. The measured values were interpolated or scaled from other doses, and the other elements and quantities are unchecked at this one. No measured shift was compared for Ba. Measured with La alone, in other stacks: −55 mV for each 10¹⁴/cm² (Suarez-Segovia et al., IEEE Electron Device Letters), and −0.35 V from a cap of unknown dose (Sato et al., VLSI Symposium 2008).", "limits": "There is no silicon channel, gate metal or fixed charge, and the layer was put at the interface by hand. The potentials have no explicit long-range electrostatics. PET-MAD's energies favour large dipoles more than r²SCAN's do, so it probably exaggerates differences between layers. The slab's free faces can set its gap. The melt's height is fixed by an assumed volume for each oxide, which the added thickness mostly repeats.", "note": "This is one small glass. Its step scatters from glass to glass by 0.6 to 1.2 V, depending on the layer, so only the mean of many is a prediction. A state's shares are as the DFT code divides it among the atoms, and another division would give other shares.", "zero_of_the_shifts": "The blank only adds HfO₂ to HfO₂, which should shift nothing, yet its vacuum step lies 0.21 ± 0.05 V from that of the stack with no layer, for an unknown cause. So the zero of these shifts is unsure by about that much, and those from the blank were mostly more negative than the measured ones.", "threshold_shift_of_all_cells_V": {"mean": -0.642, "standard_error": 0.069, "cells": 128, "mean_from_the_stack_with_no_layer": -0.429}, "r2SCAN": {"vacuum_step_hafnia_less_silica_eV": -0.149, "slab_gap_eV": 3.665, "highest_filled_state_shares": {"O": 0.95, "Si": 0.02, "Hf": 0.01, "Ba": 0.01, "La": 0.01}, "lowest_empty_state_shares": {"O": 0.56, "Si": 0.04, "Hf": 0.13, "Ba": 0.07, "La": 0.2}, "threshold_shift_V": -1.519, "largest_force_left_eV_per_angstrom": 0.116, "dopants": {"Ba": {"effective_coordination_number": 5.54, "oxygen_bond_angstrom": 2.665, "share_of_its_oxygens_on_Si": 0.54, "share_of_its_oxygens_on_Hf": 0.54}, "La": {"effective_coordination_number": 5.25, "oxygen_bond_angstrom": 2.437, "share_of_its_oxygens_on_Si": 0.31, "share_of_its_oxygens_on_Hf": 0.77}}, "Si_O_Si_bridges": 45, "oxygens_on_one_Si": 6, "O_O_bonds": 0}, "structure_from_the_learned_potentials": {"cell_angstrom": [10.5, 10.5, 28.0], "elements": "O O O Si O O Si O O Si Si Si O O Si Si O Si O Si O Si Si Si O O Si O Si O O O Si Si O O Si O O Si O O Si O O O O O O O O O O Si O Si Si O O Si O O O O O O O O Si O O O O O O O Hf Hf Hf Hf Hf Hf O Hf O Hf O O O O Hf O Hf O O O Hf O O Hf O O O O O O Hf Hf O O O O Hf Hf O O O O O O O O O O Hf O O O O O Hf Hf Hf Hf O Hf O Hf O O O O O Hf O Ba La O La O O O Ba", "tags": "100100001000001110111101111100100010100001000010111100110001100001110101211222212111111212221122221122111111212121212111212221212211222212121221111111111", "positions_angstrom": [[3.207, 0.59, 15.403], [1.394, 6.51, 7.478], [8.62, 4.161, 5.22], [0.645, 6.653, 10.98], [8.257, 10.079, 8.76], [5.277, 7.773, 5.692], [3.845, 8.242, 6.26], [9.301, 0.424, 6.659], [3.778, 6.923, 12.076], [4.896, 7.31, 8.971], [1.675, 0.043, 8.846], [8.517, 4.153, 8.348], [9.757, 8.275, 7.392], [2.667, 0.768, 7.809], [8.393, 9.974, 10.369], [7.227, 2.337, 10.991], [8.316, 3.461, 11.549], [6.628, 7.547, 6.546], [4.381, 5.923, 9.662], [0.834, 9.73, 11.488], [4.194, 2.172, 10.145], [7.597, 7.652, 12.322], [4.367, 3.67, 6.263], [4.724, 8.252, 11.895], [9.95, 9.964, 10.726], [10.08, 5.625, 11.682], [8.617, 5.042, 11.212], [0.76, 10.417, 12.942], [2.022, 5.938, 6.095], [6.277, 7.185, 8.113], [0.969, 8.069, 11.786], [3.202, 4.806, 6.129], [3.911, 0.792, 6.798], [8.727, 9.536, 7.31], [6.582, 2.684, 9.522], [3.847, 7.892, 7.864], [10.284, 0.956, 13.887], [3.892, 2.138, 5.84], [4.679, 3.568, 7.852], [0.535, 7.675, 8.198], [0.061, 2.708, 6.389], [6.045, 7.845, 12.762], [7.195, 4.681, 5.891], [7.486, 8.92, 6.478], [1.434, 8.998, 8.442], [0.747, 5.16, 5.378], [8.834, 1.277, 13.362], [3.81, 9.864, 6.018], [10.487, 7.096, 9.591], [7.669, 0.798, 10.946], [8.476, 7.909, 13.61], [3.757, 1.972, 13.006], [7.202, 4.192, 7.429], [10.064, 4.243, 6.04], [7.822, 8.593, 11.007], [3.544, 5.69, 11.048], [5.148, 2.332, 8.781], [7.341, 6.294, 5.83], [0.371, 0.977, 8.645], [4.392, 2.694, 11.707], [1.951, 10.383, 10.47], [2.702, 7.331, 5.506], [9.688, 4.899, 7.491], [8.979, 2.593, 8.465], [5.714, 4.137, 5.413], [1.958, 5.751, 10.746], [3.93, 4.273, 11.727], [8.382, 5.081, 9.635], [9.943, 1.676, 7.513], [5.005, 8.335, 10.262], [5.21, 1.019, 7.794], [5.982, 9.598, 15.127], [9.952, 0.836, 22.78], [4.194, 9.581, 12.607], [0.61, 2.346, 14.137], [1.202, 3.229, 20.764], [2.955, 4.646, 21.245], [1.202, 1.984, 22.352], [8.208, 7.228, 22.355], [9.998, 5.6, 17.376], [6.454, 4.647, 21.244], [8.103, 3.02, 18.497], [3.129, 1.926, 18.558], [8.162, 8.405, 18.707], [8.158, 9.472, 16.958], [4.706, 0.354, 14.155], [6.522, 9.622, 19.172], [8.214, 8.478, 20.772], [9.918, 1.919, 18.755], [1.204, 5.757, 20.964], [9.955, 9.892, 21.258], [1.206, 8.478, 20.771], [1.173, 3.021, 18.622], [9.835, 7.124, 18.737], [9.958, 8.525, 22.734], [2.954, 8.526, 22.728], [8.204, 1.981, 22.35], [2.952, 3.279, 22.72], [6.462, 4.29, 19.131], [4.746, 3.282, 18.588], [9.953, 3.277, 22.725], [4.703, 0.508, 20.961], [9.948, 9.687, 19.05], [4.716, 9.973, 17.389], [5.872, 1.614, 15.252], [1.269, 6.809, 17.029], [4.799, 8.289, 18.547], [2.996, 5.778, 17.479], [4.706, 5.761, 20.956], [8.5, 4.23, 17.005], [6.451, 3.278, 22.716], [4.366, 7.115, 16.848], [2.952, 9.895, 21.254], [6.543, 0.398, 16.776], [2.959, 6.084, 22.773], [4.129, 4.142, 16.838], [8.206, 0.504, 20.965], [10.049, 4.412, 19.116], [10.201, 0.095, 15.273], [1.21, 1.609, 17.02], [2.953, 0.838, 22.776], [1.234, 4.3, 16.986], [1.201, 0.506, 20.967], [4.701, 3.234, 20.761], [6.453, 9.895, 21.253], [2.993, 7.14, 18.983], [6.455, 6.084, 22.772], [6.623, 7.333, 18.049], [8.209, 3.229, 20.763], [8.206, 5.757, 20.961], [9.964, 0.413, 17.299], [2.82, 0.254, 17.461], [4.702, 1.984, 22.346], [4.707, 7.23, 22.351], [9.954, 6.082, 22.777], [9.955, 4.644, 21.249], [9.021, 6.722, 16.05], [1.205, 7.229, 22.356], [1.2, 9.498, 17.148], [6.456, 8.526, 22.725], [2.85, 9.616, 19.136], [4.705, 8.483, 20.769], [6.451, 0.838, 22.774], [1.188, 8.178, 18.683], [6.004, 2.538, 12.054], [0.315, 8.168, 14.763], [6.898, 7.535, 15.597], [8.288, 1.551, 16.866], [2.422, 2.825, 15.199], [2.919, 4.456, 19.127], [7.578, 6.032, 11.938], [6.188, 1.929, 18.158], [7.873, 3.13, 14.595]]}, "structure_after_r2SCAN": {"cell_angstrom": [10.5, 10.5, 28.0], "elements": "O O O Si O O Si O O Si Si Si O O Si Si O Si O Si O Si Si Si O O Si O Si O O O Si Si O O Si O O Si O O Si O O O O O O O O O O Si O Si Si O O Si O O O O O O O O Si O O O O O O O Hf Hf Hf Hf Hf Hf O Hf O Hf O O O O Hf O Hf O O O Hf O O Hf O O O O O O Hf Hf O O O O Hf Hf O O O O O O O O O O Hf O O O O O Hf Hf Hf Hf O Hf O Hf O O O O O Hf O Ba La O La O O O Ba", "tags": "100100001000001110111101111100100010100001000010111100110001100001110101211222212111111212221122221122111111212121212111212221212211222212121221111111111", "positions_angstrom": [[3.136, 0.507, 15.252], [1.394, 6.51, 7.478], [8.62, 4.161, 5.22], [0.637, 6.619, 10.96], [8.257, 10.079, 8.76], [5.277, 7.773, 5.692], [3.845, 8.242, 6.26], [9.301, 0.424, 6.659], [3.767, 6.882, 12.043], [4.896, 7.31, 8.971], [1.675, 0.043, 8.846], [8.517, 4.153, 8.348], [9.757, 8.275, 7.392], [2.667, 0.768, 7.809], [8.371, 9.937, 10.358], [7.223, 2.295, 10.975], [8.324, 3.42, 11.506], [6.628, 7.547, 6.546], [4.358, 5.918, 9.624], [0.824, 9.698, 11.45], [4.183, 2.15, 10.115], [7.576, 7.614, 12.232], [4.367, 3.67, 6.263], [4.699, 8.217, 11.859], [9.929, 9.912, 10.703], [10.062, 5.603, 11.666], [8.606, 5.006, 11.2], [0.75, 10.402, 12.882], [2.022, 5.938, 6.095], [6.277, 7.185, 8.113], [0.983, 8.039, 11.738], [3.202, 4.806, 6.129], [3.911, 0.792, 6.798], [8.727, 9.536, 7.31], [6.581, 2.682, 9.511], [3.847, 7.892, 7.864], [10.206, 0.924, 13.759], [3.892, 2.138, 5.84], [4.679, 3.568, 7.852], [0.535, 7.675, 8.198], [0.061, 2.708, 6.389], [6.031, 7.801, 12.697], [7.195, 4.681, 5.891], [7.486, 8.92, 6.478], [1.434, 8.998, 8.442], [0.747, 5.16, 5.378], [8.75, 1.159, 13.202], [3.81, 9.864, 6.018], [10.485, 7.061, 9.569], [7.594, 0.74, 10.902], [8.477, 7.909, 13.481], [3.724, 1.938, 12.929], [7.202, 4.192, 7.429], [10.064, 4.243, 6.04], [7.787, 8.526, 10.902], [3.533, 5.659, 11.008], [5.148, 2.332, 8.781], [7.341, 6.294, 5.83], [0.371, 0.977, 8.645], [4.388, 2.673, 11.67], [1.945, 10.373, 10.456], [2.702, 7.331, 5.506], [9.688, 4.899, 7.491], [8.979, 2.593, 8.465], [5.714, 4.137, 5.413], [1.939, 5.697, 10.734], [3.953, 4.254, 11.676], [8.378, 5.079, 9.625], [9.943, 1.676, 7.513], [4.992, 8.33, 10.24], [5.21, 1.019, 7.794], [5.931, 9.513, 15.006], [9.914, 0.741, 22.558], [4.146, 9.542, 12.528], [0.459, 2.358, 13.978], [1.165, 3.135, 20.542], [2.917, 4.552, 21.023], [1.165, 1.889, 22.129], [8.17, 7.134, 22.133], [9.96, 5.492, 17.156], [6.417, 4.553, 21.022], [8.044, 2.918, 18.32], [3.096, 1.848, 18.349], [8.132, 8.289, 18.499], [8.143, 9.351, 16.758], [4.678, 0.302, 14.077], [6.5, 9.555, 18.919], [8.176, 8.383, 20.55], [9.875, 1.836, 18.59], [1.166, 5.662, 20.742], [9.917, 9.798, 21.036], [1.168, 8.384, 20.549], [1.128, 2.941, 18.426], [9.797, 7.026, 18.5], [9.92, 8.43, 22.512], [2.916, 8.432, 22.506], [8.166, 1.887, 22.128], [2.914, 3.184, 22.498], [6.419, 4.214, 18.902], [4.704, 3.198, 18.377], [9.915, 3.183, 22.503], [4.665, 0.414, 20.739], [9.905, 9.578, 18.855], [4.646, 9.868, 17.21], [5.825, 1.532, 15.174], [1.234, 6.717, 16.808], [4.746, 8.189, 18.341], [2.959, 5.695, 17.253], [4.668, 5.666, 20.734], [8.475, 4.104, 16.819], [6.414, 3.183, 22.493], [4.328, 7.025, 16.615], [2.914, 9.8, 21.032], [6.509, 0.262, 16.68], [2.921, 5.989, 22.551], [4.077, 4.041, 16.606], [8.168, 0.41, 20.743], [10.033, 4.336, 18.896], [10.143, 0.076, 15.14], [1.155, 1.519, 16.87], [2.916, 0.744, 22.554], [1.195, 4.206, 16.753], [1.164, 0.412, 20.744], [4.663, 3.14, 20.539], [6.416, 9.801, 21.031], [2.963, 7.037, 18.763], [6.418, 5.99, 22.55], [6.57, 7.234, 17.857], [8.172, 3.134, 20.541], [8.168, 5.663, 20.739], [9.912, 0.338, 17.151], [2.767, 0.169, 17.283], [4.664, 1.89, 22.123], [4.669, 7.136, 22.129], [9.917, 5.988, 22.555], [9.918, 4.55, 21.027], [8.964, 6.587, 15.837], [1.168, 7.135, 22.134], [1.148, 9.408, 16.958], [6.419, 8.432, 22.503], [2.798, 9.505, 18.931], [4.667, 8.388, 20.547], [6.414, 0.743, 22.552], [1.148, 8.078, 18.476], [5.996, 2.517, 12.028], [0.264, 8.144, 14.667], [6.833, 7.428, 15.425], [8.223, 1.444, 16.733], [2.327, 2.754, 15.044], [2.877, 4.373, 18.898], [7.54, 5.984, 11.894], [6.132, 1.833, 18.009], [7.81, 3.019, 14.502]]}, "run_times": ["melt and quench of 2 cells with the learned potential PET-MAD, 64 runs (153 atoms): 1,863 to 4,908 s each on 4 vCPUs (AMD EPYC, Intel Xeon).", "r²SCAN relaxation, 128 runs (153 atoms): 119 to 816 s each on 16 vCPUs (AMD EPYC, Intel Xeon).", "HSE06 single point, 4 runs (153 atoms): 329 to 444 s each on 16 vCPUs (AMD EPYC)."]}